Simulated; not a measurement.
{"formula": "PtCrTe4", "space_group": "P2/m", "property": "plasma frequency and Fermi velocity", "method": {"name": "r²SCAN+rVV10", "program": "The DFT code and BoltzTraP2 26.3.1", "known_error": "In our tests on 28 metals, its plasma frequencies missed the measured ones by 13% in the median and were mostly too high, most of all in the magnets Fe and FeSn, at 1.7 and 2.6 times the measured."}, "notes": ["BoltzTraP2 interpolated the bands from 1377 irreducible k-points. The sums over the Fermi surface are at 300 K, without spin–orbit coupling. The plasma frequency is Drude's, unscreened. All electrons are taken to have one mean free path λ, which isn't calculated. Correlations that make electrons heavier are left out.", "These are the figures of the magnetic order that is given, and can change much with that order.", "The remaining notes are on the crystal's structure and ground state.", "r²SCAN+rVV10 can give a metal moments that are too large, or that the real one lacks, and can choose the wrong order."], "structure": {"cell": {"a": 5.598, "b": 4.005, "c": 6.867, "beta": 90.63}, "sites": [["Pt", "1a", 0, 0, 0], ["Cr", "1f", 0, 0.5, 0.5], ["Te", "2m", 0.2594, 0, 0.6679], ["Te", "2n", 0.2495, 0.5, 0.1653]], "relaxed_in": "r²SCAN+rVV10", "starting_structure": "a calculated one from the Alexandria database"}, "values": {"plasma_frequency_eV": 3.23, "rms_fermi_velocity_1e5_m_per_s": 5.7, "resistivity_times_mean_free_path_1e-16_ohm_m2": 28.8, "lowest_plasma_frequency_eV": 2.48, "highest_plasma_frequency_eV": 3.85, "resistivity_times_mean_free_path_along_best_axis_1e-16_ohm_m2": 20.8, "resistivity_times_mean_free_path_along_worst_axis_1e-16_ohm_m2": 46.5}, "ground_state": {"method": "r²SCAN+rVV10", "program": "dft", "energy_above_hull_meV_per_atom": 10, "magnetic_order": "antiferromagnetic"}, "notes_on_the_results": {"notes": ["The plasma frequency is 3.85 eV along b, 3.20 at 9° from c and 2.48 at 9° from the normal to the bc plane, with a root mean square of 3.23. On their own k-mesh, these sums have 0.31 states per eV and atom at the Fermi level.", "The resistivity times λ is 20.8 × 10⁻¹⁶ Ω m² along b, 28.9 at 2° from c and 46.5 at 2° from the normal to the bc plane, with a harmonic mean of 28.8.", "The remaining notes are on the crystal's structure and ground state.", "Spin–orbit coupling takes the ground state's density of states at the Fermi level from 0.32 to 0.25 per eV per atom."]}, "run_times": {"this_property": ["r²SCAN+rVV10 single point with band energies, 9 runs (12 atoms, 294 k-points, spin-polarised): from 41 s (bands at 77 k-points) to 1.8 min (bands at 459 k-points) on 16 vCPUs (AMD EPYC), summing to 11 min.", "BoltzTraP2, band interpolation and Boltzmann transport, 4 runs (12 atoms, 12 bands): from 4 s (189 irreducible k-points) to 11 s (1,377 irreducible k-points) on 4 vCPUs (AMD EPYC), summing to 26 s.", "Together these used 3.1 vCPU-hours."]}}